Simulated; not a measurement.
{"formula": "NaBa3US6", "space_group": "R-3c", "property": "magnetic ground state among collinear orders", "method": {"name": "r²SCAN+rVV10", "program": "dft", "known_error": "On compounds of Ce, Yb and the actinides in our tests, it told rightly whether a magnet has a net moment or is an antiferromagnet in 29 of 41, and gave moments to 30 of 43 that have no magnetic order. Its competing phases and elements may have used any of our builds. Put on one zero, their energies agreed within 0.13 meV per atom in nine of ten, but about one magnetic run in fifty ended in another state."}, "notes": ["The moments are spins alone, and a site's is that within a sphere whose radius is about 0.4 of its atom's shortest bond.", "The values with spin–orbit coupling rest on a further run, with no atom moved and the spins started along c. All the others leave it out. A small change in an actinide's spin doesn't show that the coupling matters little.", "A partly filled 5f shell has several states in r²SCAN, and a calculation can end in one that is up to 0.1 eV per atom above the lowest, with another gap and another ranking of the magnetic orders.", "The moments on uranium are the spins alone, without the orbital moment, which opposes the spin and is usually as large or larger. The real moments on uranium, and their order, may be quite different, or they may vanish.", "r²SCAN puts the filled 5f levels of uranium too high and the empty ones too low, so the real gap may be much wider than r²SCAN's.", "With spin–orbit coupling a gap in r²SCAN+rVV10 is usually too narrow, so it needn't be nearer the real one than the gap without."], "caution": "Some of these results are doubtful; see the notes after them.", "structure": {"cell": {"a": 12.177, "c": 14.316}, "sites": [["Na", "6a", 0, 0, 0.25], ["Ba", "18e", 0.371, 0, 0.25], ["U", "6b", 0, 0, 0], ["S", "36f", 0.026, 0.186, 0.3932]], "relaxed_in": "r²SCAN+rVV10", "starting_structure": "a guess, made by putting other elements into another crystal's structure, and relaxing or resizing it with learned potentials"}, "values": {"magnetic_order": "antiferromagnetic", "kind_of_order_is_decided_in_this_method": true, "net_moment_μB_per_formula_unit": 0.0, "site_moments_μB": {"U": [1.17, -1.17], "S": [0.04, -0.04]}, "with_spin_orbit": {"sizes_of_spin_moments_μB": {"U": 1.08}}, "without_it_on_the_same_k_points": {"sizes_of_spin_moments_μB": {"U": 1.17}}, "list_of_orders": [{"order": "spins opposed in none of the U–U pairs at 7.16 Å and 2/3 at 7.42 Å", "energy_meV_per_magnetic_atom": -1.2}, {"order": "spins opposed in all of the U–U pairs at 7.16 Å and 1/3 at 7.42 Å", "energy_meV_per_magnetic_atom": -1.0}, {"order": "the ground state's order (spins opposed in all of the U–U pairs at 7.16 Å and all at 7.42 Å)", "energy_meV_per_magnetic_atom": -1.0}, {"order": "spins opposed in half of the U–U pairs at 7.16 Å and half at 7.42 Å", "energy_meV_per_magnetic_atom": -0.8}, {"order": "parallel spins", "energy_meV_per_magnetic_atom": 0}]}, "ground_state": {"method": "r²SCAN+rVV10", "program": "dft", "energy_above_hull_meV_per_atom": 0}, "notes_on_the_results": {"notes": ["By their coarse meshes of k-points, the list's energies can be several meV off.", "Spins are opposed in all of the U–U pairs at 7.16 Å and in all at 7.42 Å. The spins form alternating (101) layers, 4.2 Å apart. With its spins parallel, the net moment is 1.00 μB per formula unit, which counts the spin outside the spheres too. The spins lie 7.2 Å or more apart and hardly couple, so they would be paramagnetic at all but the lowest temperatures.", "This is the lowest state found from six collinear starts. The list's distances and energies, per U, are from rougher runs with fewer k-points, on the structure relaxed from parallel spins. With the full k-points, and relaxed only where that promised a gain, this state lies 1.0 meV per U below parallel spins. Relaxing this order promised next to no gain, so its structure is the one to which the parallel start relaxed. The order that is lowest in the list has no final run to set against this one, so the pattern of the opposed spins is in doubt. The list leaves out the state without moments, which lies at +650."]}}